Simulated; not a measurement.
{"formula": "SrLu2O4", "space_group": "Pnma", "property": "electric field gradients and quadrupole couplings", "method": {"name": "r²SCAN", "program": "dft", "known_error": "In our tests on 74 crystals, 83 quadrupole couplings of various elements lay typically 10% from the measured ones, and within 25% four times in five, though small ones can be far off."}, "notes": ["The gradients are for atoms at rest. Vzz is the tensor's principal value of largest size. A coupling is the size of eQVzz/h, for the isotope's tabulated quadrupole moment Q (Stone, IAEA, INDC(NDS)-0833, 2021). A site's number counts its element's sites in the structure's order.", "Spin–orbit coupling is left out, which can move the gradients at and beside Lu. In our tests it moved some heavy elements' by next to nothing, and Bi's in Bi₂Se₃ by over half.", "The remaining notes are on the crystal's structure and ground state.", "The gap in r²SCAN is typically 20 to 30% too narrow, by our tests."], "caution": "Some of these results are doubtful; see the notes after them.", "structure": {"cell": {"a": 9.965, "b": 3.331, "c": 11.73}, "sites": [["Sr", "4c", 0.2462, 0.25, 0.1508], ["Lu", "4c", 0.0739, 0.25, 0.3883], ["Lu", "4c", 0.0786, 0.25, 0.8912], ["O", "4c", 0.0757, 0.25, 0.5762], ["O", "4c", 0.2902, 0.25, 0.8306], ["O", "4c", 0.3776, 0.25, 0.521], ["O", "4c", 0.4816, 0.25, 0.2832]], "relaxed_in": "r²SCAN", "starting_structure": "a calculated one from the Open Quantum Materials Database"}, "values": {"sites": {"Sr": {"Vzz_1e21_V_per_m2": -2.99, "asymmetry": 0.18, "isotope": "87Sr", "quadrupole_coupling_size_MHz": 22.1, "highest_NQR_line_MHz": 3.67}, "Lu1": {"Vzz_1e21_V_per_m2": 14.9, "asymmetry": 0.54, "isotope": "175Lu", "quadrupole_coupling_size_MHz": 1261, "highest_NQR_line_MHz": 262}, "Lu2": {"Vzz_1e21_V_per_m2": -8.76, "asymmetry": 0.96, "isotope": "175Lu", "quadrupole_coupling_size_MHz": 740, "highest_NQR_line_MHz": 143}, "O1": {"Vzz_1e21_V_per_m2": -1.53, "asymmetry": 0.7, "Vzz_axis": "along c (towards a neighbouring Lu)", "isotope": "17O", "quadrupole_coupling_size_MHz": 0.946, "highest_NQR_line_MHz": 0.263}, "O2": {"Vzz_1e21_V_per_m2": -1.56, "asymmetry": 0.66, "Vzz_axis": "towards a neighbouring Lu", "isotope": "17O", "quadrupole_coupling_size_MHz": 0.968, "highest_NQR_line_MHz": 0.271}, "O3": {"Vzz_1e21_V_per_m2": -0.65, "asymmetry": 0.7, "Vzz_axis": "at 33° to its shortest bond (to Lu)", "isotope": "17O", "quadrupole_coupling_size_MHz": 0.405, "highest_NQR_line_MHz": 0.113}, "O4": {"Vzz_1e21_V_per_m2": 1.77, "asymmetry": 0.65, "Vzz_axis": "at 88° to its shortest bond (to Lu)", "isotope": "17O", "quadrupole_coupling_size_MHz": 1.09, "highest_NQR_line_MHz": 0.307}}}, "ground_state": {"method": "r²SCAN", "program": "dft", "energy_above_hull_meV_per_atom": 0, "magnetic_order": "none"}, "notes_on_the_results": {"notes": ["By Löwdin's projections, O1's p orbital along the axis of Vzz holds 1.68 electrons, and the two across it 1.66 each on average; O2's p orbital along the axis of Vzz holds 1.68 electrons, and the two across it 1.66 each on average; O4's p orbital along the axis of Vzz holds 1.65 electrons, and the two across it 1.67 each on average. These counts move charge from anions to cations, so they compare only between sites with like neighbours, and to about 0.03 electron. In our tests an imbalance of under 0.2 electron followed the gradient poorly.", "Where the asymmetry is near 1, Vzz's sign and axis say little.", "The remaining notes are on the crystal's structure and ground state.", "Learned potentials relaxed some other structures of this formula and put them higher, and DFT didn't calculate them, so one may still be lower."]}, "run_times": {"this_property": ["r²SCAN single point with electric field gradients (28 atoms, 108 k-points): 10 s on 16 vCPUs (AMD EPYC).", "r²SCAN single point (28 atoms, 108 k-points): 25 s on 16 vCPUs (AMD EPYC).", "Together these used 9.3 vCPU-minutes."]}}